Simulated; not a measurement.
{"formula": "Rb2ZnI4", "space_group": "P2_1/m", "property": "Seebeck coefficient against doping and temperature", "of": {"carriers": "electrons"}, "method": {"name": "Boltzmann equation at a constant relaxation time, on r²SCAN's bands with spin–orbit coupling and without rVV10", "program": "The DFT code and BoltzTraP2 26.3.1", "known_error": "In our only tests with gaps over 1 eV in r²SCAN, on three oxides and TiCoSb, whose gaps reach 2.2 eV, it fell short of all 14 measured coefficients, typically by a third. Our checks add no k-points between the lines that a note describes, so a value can occasionally be off by several times what they show, above all where many bands cross near an edge, as in a supercell."}, "notes": ["Each mass is that of one parabolic band with as many electrons and the same conductivity or Seebeck coefficient.", "While one sign of carrier conducts, the coefficient depends on how the relaxation time changes with energy, and not on its length. The second set of values has scattering in proportion to the density of states, which in doped crystals missed measurements by more, nearly always falling short, and sometimes had the wrong sign.", "Doping only moves the Fermi level in the static crystal's bands, which is crude at 10²¹ per cm³. Phonon drag and polarons are left out, and whether the crystal can be so doped or so heated isn't calculated.", "The remaining notes are on the crystal's structure and ground state.", "The gap of a halide in r²SCAN+rVV10 is typically 25 to 35% too narrow, by our tests.", "With spin–orbit coupling a gap in r²SCAN+rVV10 is usually too narrow, so it needn't be nearer the real one than the gap without."], "caution": "Some of these results are doubtful; see the notes after them.", "values": {"net_doping_per_cm3": [1e+18, 1e+19, 1e+20, 1e+21], "seebeck_coefficient_microvolt_per_K": {"300 K": [-413, -227, -106, -16], "600 K": [-541, -346, -174, -36], "900 K": [-603, -406, -218, -56]}, "seebeck_coefficient_with_scattering_by_density_of_states_microvolt_per_K": {"300 K": [-340, -152, -24, 0], "600 K": [-445, -251, -91, -10], "900 K": [-516, -320, -143, -19]}, "seebeck_coefficient_by_axis_microvolt_per_K": {"best conducting": {"300 K": [-420, -235, -116, -25], "600 K": [-555, -360, -187, -51], "900 K": [-619, -422, -233, -75]}, "second": {"300 K": [-417, -231, -110, -4], "600 K": [-545, -350, -176, -12], "900 K": [-600, -403, -212, -26]}, "third": {"300 K": [-388, -198, -48, 23], "600 K": [-475, -278, -93, 22], "900 K": [-522, -324, -131, 0]}}, "conductivity_over_relaxation_time_1e18_per_ohm_m_s": {"300 K": [0.056, 0.54, 4.4, 25], "600 K": [0.044, 0.43, 3.9, 23], "900 K": [0.037, 0.36, 3.4, 22]}, "conductivity_over_relaxation_time_by_axis_1e18_per_ohm_m_s": {"best conducting": {"300 K": [0.073, 0.71, 6.2, 44], "600 K": [0.063, 0.62, 5.8, 43], "900 K": [0.056, 0.56, 5.3, 41]}, "second": {"300 K": [0.065, 0.63, 5.3, 29], "600 K": [0.053, 0.52, 4.8, 26], "900 K": [0.044, 0.44, 4.1, 23]}, "third": {"300 K": [0.03, 0.28, 1.5, 0.95], "600 K": [0.017, 0.16, 1.0, 1.1], "900 K": [0.0097, 0.094, 0.7, 1.2]}}, "fermi_level_above_the_conduction_band_bottom_eV": {"300 K": [-0.05, 0.01, 0.12, 0.37], "600 K": [-0.18, -0.06, 0.08, 0.37], "900 K": [-0.34, -0.16, 0.03, 0.35]}, "conductivity_mass_in_electron_masses": {"300 K": [0.5, 0.52, 0.65, 1.1], "600 K": [0.64, 0.65, 0.73, 1.2], "900 K": [0.77, 0.78, 0.83, 1.3]}, "seebeck_mass_in_electron_masses": {"300 K": [0.54, 0.56, 0.83, 0.54], "600 K": [0.72, 0.73, 0.82, 0.6], "900 K": [0.78, 0.78, 0.8, 0.64]}, "highest_power_factor_over_relaxation_time_1e10_W_per_m_K2_s": {"300 K": 4.9, "600 K": 12, "900 K": 17}, "doping_at_that_power_factor_per_cm3": {"300 K": 1e+20, "600 K": 2e+20, "900 K": 2e+20}, "seebeck_coefficient_at_that_power_factor_microvolt_per_K": {"300 K": -95, "600 K": -146, "900 K": -166}, "with_a_coefficient_of_at_least_100_microvolt_per_K": {"highest_power_factor_over_relaxation_time_1e10_W_per_m_K2_s": {"300 K": 4.9}, "doping_at_that_power_factor_per_cm3": {"300 K": 1e+20}, "seebeck_coefficient_at_that_power_factor_microvolt_per_K": {"300 K": -101}}, "gap_of_these_bands_eV": 3.42}, "structure": {"cell": {"a": 7.567, "b": 8.058, "c": 10.287, "beta": 109.81}, "sites": [["Rb", "2e", 0.1942, 0.25, 0.0376], ["Rb", "2e", 0.2967, 0.25, 0.5869], ["Zn", "2e", 0.8037, 0.25, 0.2163], ["I", "2e", 0.5798, 0.25, 0.3596], ["I", "2e", 0.6308, 0.25, 0.9472], ["I", "4f", 0.0256, 0.5066, 0.2799]], "relaxed_in": "r²SCAN+rVV10", "starting_structure": "a calculated one from the Materials Project"}, "ground_state": {"method": "r²SCAN+rVV10", "program": "dft", "energy_above_hull_meV_per_atom": 0, "magnetic_order": "none"}, "notes_on_the_results": {"notes": ["The bands have a gap of 3.42 eV, against a gap of 3.65 eV without spin–orbit coupling.", "Within 0.3 eV of their bottom, the conduction bands have minima at Γ (one valley) and at the zone-boundary point k = (0.5, 0, 0) (one valley, 0.10 eV higher). Here k is in the reciprocal axes of the conventional cell. Valleys with a barrier of under 15 meV between them count as one. Where two bands cross, the interpolation can make the crossing look like a valley.", "The sums count the calculated bands' states within 1.2 eV of the band edges, with BoltzTraP2's limit on the Fermi function's argument (fd._FD_XMAX) set to 60. For the second set, our script finds the mean squared velocity at each energy in bins of 0.005 meV, on up to eight randomly shifted k-meshes.", "BoltzTraP2 interpolated the bands from 385 k-points that symmetry leaves distinct, and misses further points near the edges by about 1 meV. The crystal's lattice planes lie up to 9.7 Å apart, so each k-point near a band edge was put on a line of 12 across the zone, at right angles to those planes. As a check, the sums were repeated with lines of half as many, and with a Fourier series that is smoother from one line to the next, each time with other random shifts. That changes the given tables of Seebeck coefficients and conductivities by 1% or less, with a coefficient's size taken as at least 86 μV/K and at most 500.", "The values without an axis are for grains of all orientations side by side. In so low a symmetry the axes are the conductivity's principal ones, which are found anew at each doping and temperature. It can conduct under 5% as well along the third as it does at best, so the coefficient there is of little use.", "The highest power factor is sought among the dopings of 10¹⁷ to 10²¹ per cm³ that give the coefficient the carriers' own sign, and leave the Fermi level within 0.5 eV of the gap. At 300 K its coefficient is under 100 μV/K in size, so the carriers' own conduction of heat would leave a poor thermoelectric."]}, "run_times": {"this_property": ["r²SCAN single point (14 atoms, 3×3×3 k-mesh): 15 s on 4 vCPUs (AMD EPYC).", "r²SCAN single point (14 atoms, 72 k-points): 11 s on 16 vCPUs (AMD EPYC).", "r²SCAN single point with band energies (14 atoms, 3×3×3 k-mesh, bands at 51 k-points): 16 s on 16 vCPUs (AMD EPYC).", "r²SCAN single point with band energies (14 atoms, 3×3×3 k-mesh, bands at 16 k-points): 22 s on 4 vCPUs (AMD EPYC).", "r²SCAN+SOC single point with band energies, 3 runs (14 atoms, 3×3×3 k-mesh): from 51 s (bands at 95 k-points) to 86 s (bands at 26 k-points) on 16 vCPUs, summing to 3.4 min.", "r²SCAN+SOC single point with band energies, 2 runs (14 atoms, 3×3×3 k-mesh, bands at 128 k-points): 2.3 to 4.9 min each on 16 vCPUs (Intel Xeon).", "BoltzTraP2, band interpolation and Boltzmann transport, 3 runs (14 atoms, 14 bands): from 10 s (385 irreducible k-points) to 15 s (256 irreducible k-points) on 4 vCPUs (AMD EPYC), summing to 36 s.", "BoltzTraP2, band interpolation and search for valleys (14 atoms, 14 bands, 135 irreducible k-points): 2 s on 4 vCPUs (AMD EPYC).", "Together these used 3.0 vCPU-hours."]}}